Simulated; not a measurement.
{"formula": "Cu3V(PO4)4", "space_group": "Pm", "property": "orbital make-up of the electronic states", "method": {"name": "r²SCAN, with Löwdin's projections of the states", "program": "our DFT code", "known_error": "In our tests on 61 crystals, our DFT code and VASP agreed within 0.05 eV on a centre and 1 point on a share nine times in ten, but another choice of orbitals often changes a share by 10 to 60% of itself, and typically moves a centre by 0.1 eV, or by 0.3 for an early metal's d and 0.7 for a metal's p."}, "notes": ["Our DFT code projects the states on free atoms' orbitals, made orthogonal by Löwdin's method, and our own script averages over energy, so counts and shares are approximate.", "A shell's centre is the mean energy of the middle 80% of its filled states, over all its element's atoms, and its marks are the means around their 10% and 90% points. Its count includes its share of the bonds, so a formally empty shell has one too.", "What a shell has below the lowest energy that is counted, as in the 2s bands of N, O and F, is left out, so its count can be short.", "Energies are from the Fermi level, and states are counted down to −12 eV. A shell may have gaps between its marks, so its centre is a mean and needn't be a level. Weight in a distant band can pull a mark far out, and the centre too.", "Densities of states are of both spins, and are converged to about 5%, except beside narrow peaks and in dips. Those at the Fermi level are averaged over about 0.1 eV, so beside a steep edge they take in its tail.", "The rest of the states lies in shells that aren't named, such as most elements' outer s, or in no orbital, as between the atoms. Most metals' empty p shells aren't projected on, so their neighbours' counts and shares take in part of that weight.", "The remaining notes are on the crystal's structure and ground state.", "Without a U, r²SCAN can turn an insulating oxide or halide with moments into a metal.", "r²SCAN can give a metal moments that are too large, or that the real one lacks, and can choose the wrong order."], "caution": "The crystal's structure or ground state is in some doubt; see the notes after the results.", "structure": {"cell": {"a": 4.777, "b": 5.793, "c": 9.631, "beta": 90.28}, "sites": [["Cu", "1a", 0, 0, 0], ["Cu", "1a", 0.3535, 0, 0.5101], ["Cu", "1b", 0.5217, 0.5, 0.9488], ["V", "1b", 0.8922, 0.5, 0.4469], ["P", "1a", 0.5469, 0, 0.8191], ["P", "1a", 0.862, 0, 0.3147], ["P", "1b", 0.0475, 0.5, 0.1255], ["P", "1b", 0.3153, 0.5, 0.6326], ["O", "1a", 0.1753, 0, 0.3375], ["O", "1a", 0.2326, 0, 0.8408], ["O", "1a", 0.5949, 0, 0.6618], ["O", "1a", 0.7713, 0, 0.1658], ["O", "1b", 0.0909, 0.5, 0.2926], ["O", "1b", 0.2865, 0.5, 0.7855], ["O", "1b", 0.6204, 0.5, 0.5841], ["O", "1b", 0.733, 0.5, 0.1138], ["O", "2c", 0.1996, 0.2895, 0.0671], ["O", "2c", 0.1494, 0.3024, 0.5565], ["O", "2c", 0.7057, 0.2052, 0.8889], ["O", "2c", 0.7284, 0.216, 0.3925]], "relaxed_in": "r²SCAN", "starting_structure": "a calculated one from the Materials Project"}, "values": {"filled_shells": {"Cu 3d": {"electrons_per_atom": 9.1, "centre_eV": -2.84, "lower_mark_eV": -5.4, "upper_mark_eV": -1.1}, "V 3d": {"electrons_per_atom": 2.9, "centre_eV": -5.22, "lower_mark_eV": -8.6, "upper_mark_eV": -1.9}, "P 3p": {"electrons_per_atom": 1.0, "centre_eV": -6.17, "lower_mark_eV": -7.8, "upper_mark_eV": -2.9}, "O 2p": {"electrons_per_atom": 5.0, "centre_eV": -4.14, "lower_mark_eV": -7.7, "upper_mark_eV": -1.4}}, "states_at_the_fermi_level_per_eV_per_atom": 0.069, "mean_states_per_eV_per_atom_in_ranges_from_the_fermi_level": {"−1.5 to 0 eV": 0.41, "−0.3 to 0 eV": 0.085, "0 to 0.3 eV": 0.07, "0 to 1.5 eV": 0.28}, "shares_at_the_fermi_level_percent": {"Cu 3d": 55, "O 2p": 39, "P 3p": 1, "V 3d": 1, "the rest": 5}, "states_at_the_fermi_level_per_eV_per_atom_of_its_element": {"Cu 3d": 0.3, "V 3d": 0.012, "P 3p": 0.003, "O 2p": 0.04}}, "ground_state": {"method": "r²SCAN", "program": "our DFT code", "energy_above_hull_meV_per_atom": 86, "magnetic_order": "ferrimagnetic", "kind_of_order_is_decided_in_this_method": false}, "notes_on_the_results": {"notes": ["Within 1.5 eV of the Fermi level the density of states, per eV and atom and averaged over about 0.1 eV, is highest (0.93) at −1.45 eV. Within 1.5 eV of the Fermi level it is lowest (0.036) at the upper end of that range.", "The remaining notes are on the crystal's structure and ground state.", "The magnetic order is undecided, since the lowest states are too close to rank with confidence."]}, "run_times": {"this_property": ["Our DFT code, r²SCAN single point with density of states (24 atoms, 192 k-points, 1,176-point k-mesh for the density of states, spin-polarised): 6.2 min on 16 vCPUs (AMD EPYC)."]}}